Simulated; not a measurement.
{"formula": "Sr3Lu2O5Br2", "space_group": "I4/mmm", "property": "spin–orbit splittings at the band edges", "method": {"name": "r²SCAN with spin–orbit coupling", "program": "dft", "known_error": "In our tests on 11 semiconductors with no atom heavier than tellurium, r²SCAN's split-off energies were typically 5% under the measured ones (in Carrier and Wei, arXiv:cond-mat/0403409), while its gaps are usually too narrow, and its spin splittings have had only one test against measurement (Sakano et al., arXiv:1205.3005)."}, "notes": ["The bands, and so the gap, were made self-consistent with spin–orbit coupling, with no atom moved.", "The crystal has an inversion, which with time reversal keeps every level twofold, so no band's spins are split.", "r²SCAN puts lutetium's filled 4f level too high, so it may form the valence top here or mix into it, where a real crystal's doesn't.", "The remaining notes are on the crystal's structure and ground state.", "The gap in r²SCAN is typically 20 to 30% too narrow, by our tests."], "structure": {"cell": {"a": 4.279, "c": 25.026}, "sites": [["Sr", "2a", 0, 0, 0], ["Sr", "4e", 0, 0, 0.1529], ["Lu", "4e", 0, 0, 0.4172], ["O", "2b", 0, 0, 0.5], ["O", "8g", 0, 0.5, 0.0941], ["Br", "4e", 0, 0, 0.2954]], "relaxed_in": "r²SCAN", "starting_structure": "a calculated one, made by putting other elements into a structure from the Materials Project or the Crystallography Open Database and relaxing it with the learned potential PET-OMat"}, "values": {"r²SCAN_gap_without_the_coupling_eV": 3.8, "r²SCAN_gap_with_the_coupling_eV": 3.56, "valence_top_at": "Γ", "conduction_bottom_at": "Γ", "valence_spin_splitting_meV": 0, "valence_spin_splitting_coefficient_α_eV_Å": 0, "conduction_spin_splitting_meV": 0, "conduction_spin_splitting_coefficient_α_eV_Å": 0}, "ground_state": {"method": "r²SCAN", "program": "dft", "energy_above_hull_meV_per_atom": 55, "magnetic_order": "none"}, "notes_on_the_results": {"notes": ["Without the coupling, neither edge is a threefold level that lies clear of the other bands, so no split-off energy is given."]}, "run_times": {"this_property": ["r²SCAN+SOC single point with band energies (12 atoms, 49 k-points, with a search for the band edges over many further k-points): 17 s on 16 vCPUs (Intel Xeon)."]}}